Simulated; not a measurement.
{"formula": "Ca6Ag2In", "space_group": "Immm", "property": "orbital make-up of the electronic states", "method": {"name": "r²SCAN, with Löwdin's projections of the states", "program": "our DFT code", "known_error": "In our tests on 61 crystals, our DFT code and VASP agreed within 0.05 eV on a centre and 1 point on a share nine times in ten, but another choice of orbitals often changes a share by 10 to 60% of itself, and typically moves a centre by 0.1 eV, or by 0.3 for an early metal's d and 0.7 for a metal's p."}, "notes": ["Our DFT code projects the states on free atoms' orbitals, made orthogonal by Löwdin's method, and our own script averages over energy, so counts and shares are approximate.", "A shell's centre is the mean energy of the middle 80% of its filled states, over all its element's atoms, and its marks are the means around their 10% and 90% points. Its count includes its share of the bonds, so a formally empty shell has one too.", "Energies are from the Fermi level, and states are counted down to −12 eV, or −17 for In 5s and In 5p. A shell may have gaps between its marks, so its centre is a mean and needn't be a level. Weight in a distant band can pull a mark far out, and the centre too.", "Densities of states are of both spins, and are converged to about 5%, except beside narrow peaks and in dips. Those at the Fermi level are averaged over about 0.1 eV, so beside a steep edge they take in its tail.", "The rest of the states lies in shells that aren't named, such as most elements' outer s, or in no orbital, as between the atoms. Most metals' empty p shells aren't projected on, so their neighbours' counts and shares take in part of that weight.", "The empty d shell of Ca is projected on for the shares, and not for the counts.", "The d shell of Ca is wide enough to take in part of the neighbours' states, so its weight at the Fermi level can be too high.", "These states are calculated without spin–orbit coupling, which would split In 5p."], "values": {"filled_shells": {"Ag 4d": {"electrons_per_atom": 9.9, "centre_eV": -5.15, "lower_mark_eV": -5.6, "upper_mark_eV": -4.8}, "In 5s": {"electrons_per_atom": 1.7, "centre_eV": -5.06, "lower_mark_eV": -5.9, "upper_mark_eV": -2.2}, "In 5p": {"electrons_per_atom": 3.7, "centre_eV": -1.12, "lower_mark_eV": -2.6, "upper_mark_eV": -0.2}}, "states_at_the_fermi_level_per_eV_per_atom": 0.65, "mean_states_per_eV_per_atom_in_ranges_from_the_fermi_level": {"−1.5 to 0 eV": 0.56, "−0.3 to 0 eV": 0.72, "0 to 0.3 eV": 0.68, "0 to 1.5 eV": 0.8}, "shares_at_the_fermi_level_percent": {"Ca 3d": 55, "In 5p": 14, "Ag 4d": 1, "the rest": 30}, "states_at_the_fermi_level_per_eV_per_atom_of_its_element": {"Ca 3d": 0.53, "Ag 4d": 0.027, "In 5s": 0.016, "In 5p": 0.82}}, "structure": {"cell": {"a": 9.88, "b": 10.311, "c": 11.129}, "sites": [["Ca", "8l", 0, 0.308, 0.2424], ["Ca", "8m", 0.2013, 0, 0.1679], ["Ca", "8n", 0.2841, 0.3179, 0], ["Ag", "4g", 0, 0.1557, 0], ["Ag", "4i", 0, 0, 0.3728], ["In", "2b", 0, 0.5, 0.5], ["In", "2d", 0.5, 0, 0.5]], "relaxed_in": "r²SCAN", "starting_structure": "a calculated one from the Alexandria database"}, "ground_state": {"method": "r²SCAN", "program": "our DFT code", "energy_above_hull_meV_per_atom": 23, "magnetic_order": "none"}, "notes_on_the_results": {"notes": ["Within 1.5 eV of the Fermi level the density of states, per eV and atom and averaged over about 0.1 eV, is highest (1.00) at the upper end of that range. Within 1.5 eV of the Fermi level it is lowest (0.32) at −1.45 eV."]}, "run_times": {"this_property": ["Our DFT code, r²SCAN single point with density of states, 2 runs (18 atoms, 5×5×5 k-mesh, 9×9×9 k-mesh for the density of states): 83 s to 3.0 min each on 16 vCPUs (Intel Xeon).", "Of these, the runs added for the analysis of the shells (methods run: r²SCAN) used 22 vCPU-minutes.", "Of these, the runs added for the analysis of the Fermi level (methods run: r²SCAN) used 48 vCPU-minutes.", "A calculation may also rest on runs that weren't added for it."]}}